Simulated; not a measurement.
{"formula": "PbRuO3", "space_group": "Pnma", "property": "plasma frequency and Fermi velocity", "method": {"name": "r²SCAN", "program": "The DFT code and BoltzTraP2 26.3.1", "known_error": "In our tests on 28 metals, its plasma frequencies missed the measured ones by 13% in the median and were mostly too high, most of all in the magnets Fe and FeSn, at 1.7 and 2.6 times the measured."}, "notes": ["BoltzTraP2 interpolated the bands from 2556 irreducible k-points. The sums over the Fermi surface are at 300 K, without spin–orbit coupling. The plasma frequency is Drude's, unscreened. All electrons are taken to have one mean free path λ, which isn't calculated. Correlations that make electrons heavier are left out.", "These are the figures of the magnetic order that is given, and can change much with that order.", "The remaining notes are on the crystal's structure and ground state.", "Without a U, r²SCAN can turn an insulating oxide or halide with moments into a metal.", "The magnetic orders were compared without spin–orbit coupling, which is strong on Ru, and can change which is lowest.", "r²SCAN can give a metal moments that are too large, or that the real one lacks, and can choose the wrong order."], "values": {"plasma_frequency_eV": 2.79, "rms_fermi_velocity_1e5_m_per_s": 3.77, "resistivity_times_mean_free_path_1e-16_ohm_m2": 25.1, "lowest_plasma_frequency_eV": 2.62, "highest_plasma_frequency_eV": 2.95, "resistivity_times_mean_free_path_along_best_axis_1e-16_ohm_m2": 24.0, "resistivity_times_mean_free_path_along_worst_axis_1e-16_ohm_m2": 27.1, "spin_polarisation_of_current_percent": -100}, "structure": {"cell": {"a": 5.58, "b": 7.862, "c": 5.642}, "sites": [["Pb", "4c", 0.0124, 0.25, 0.4928], ["Ru", "4a", 0, 0, 0], ["O", "4c", -0.0035, 0.25, 0.9383], ["O", "8d", 0.2305, 0.5353, 0.7308]], "relaxed_in": "r²SCAN", "starting_structure": "a calculated one from the Materials Cloud three-dimensional crystals database, as copied in the data set Massive Atomic Diversity"}, "ground_state": {"method": "r²SCAN", "program": "dft", "energy_above_hull_meV_per_atom": 103, "magnetic_order": "ferromagnetic"}, "notes_on_the_results": {"notes": ["The plasma frequency is 2.95 eV along b, 2.79 along a and 2.62 along c, with a root mean square of 2.79.", "The resistivity times λ is 24.0 × 10⁻¹⁶ Ω m² along b, 24.3 along a and 27.1 along c, with a harmonic mean of 25.1.", "The mean plasma frequency is 0.05 eV for the majority spin and 2.79 eV for the minority spin, which add in squares. In these sums the two spins have 0.00 and 0.26 states per eV and atom. With one relaxation time, the current's spin polarisation is 100%, in favour of the minority spin.", "The remaining notes are on the crystal's structure and ground state.", "Another structure of this formula, one built by analogy with a form of PbOsO₃, in space group Fd-3m, lies 37 meV per atom below the crystal."]}, "run_times": {"this_property": ["r²SCAN single point with band energies, 16 runs (20 atoms, 512 k-points, spin-polarised): from 37 s (bands at 60 k-points) to 96 s (bands at 426 k-points) on 16 vCPUs, summing to 18 min.", "BoltzTraP2, band interpolation and Boltzmann transport, 5 runs (20 atoms): from 5 s (16 bands, 60 irreducible k-points) to 46 s (19 bands, 2,556 irreducible k-points) on 4 vCPUs (AMD EPYC), summing to 71 s.", "Together these used 4.9 vCPU-hours."]}}